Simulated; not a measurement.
{"formula": "SbI3Br2Cl6", "space_group": "P-1", "property": "band gap under pressure", "method": {"name": "r²SCAN+rVV10, from cells of slightly less and more volume with the shape and atoms relaxed, at 0 K", "program": "dft", "known_error": "In our tests of r²SCAN on nine mostly stiff crystals without moments, the gap's dE/d ln V was on average 1.0 eV from the measured one and its dE/dP 7 meV per GPa, though a soft crystal's error per GPa can be many times that."}, "notes": ["Its molecules, chains or layers are only weakly bound to one another, so the modulus, and any slope per GPa, is rough.", "The slopes leave out spin–orbit coupling, which can change them."], "caution": "The crystal's structure or ground state is in some doubt; see the notes after the results.", "structure": {"cell": {"a": 7.147, "b": 7.251, "c": 7.714, "alpha": 88.02, "beta": 83.32, "gamma": 81.6}, "sites": [["Sb", "1a", 0, 0, 0], ["I", "1g", 0, 0.5, 0.5], ["I", "2i", 0.3345, 0.2688, 0.3292], ["Br", "2i", 0.489, 0.7509, 0.4066], ["Cl", "2i", 0.098, 0.9765, 0.6982], ["Cl", "2i", 0.1539, 0.2788, 0.0061], ["Cl", "2i", 0.2881, 0.8055, 0.0568]], "relaxed_in": "r²SCAN+rVV10", "starting_structure": "a measured one from the Crystallography Open Database"}, "values": {"gap_slope_with_pressure_meV_per_GPa": -162, "gap_slope_with_log_volume_eV": 1.54, "least_direct_gap_slope_with_log_volume_eV": 1.36, "hydrostatic_bulk_modulus_GPa": 9.5}, "ground_state": {"method": "r²SCAN+rVV10", "program": "dft", "energy_above_hull_meV_per_atom": 0, "band_gap_eV": 1.32, "band_gap_with_spin_orbit_eV": 1.27, "magnetic_order": "none"}, "notes_on_the_results": {"notes": ["With 2% less and more volume (steps of 0.02 in ln V), and the shape and atoms relaxed, the pressure changes by +0.21 and −0.17 GPa, which is a bulk modulus of 9.5 GPa. Each 1% of volume changes a by 0.25%, b by 0.52% and c by 0.22%, and the angles too.", "The r²SCAN+rVV10 gap changes by −29 meV when squeezed and by +33 meV when stretched, so dE/d ln V is 1.54 eV and dE/dP is −162.1 meV per GPa.", "The least direct gap changes by −25 meV when squeezed and by +29 meV when stretched, so its dE/d ln V is 1.36 eV and its dE/dP is −144.0 meV per GPa.", "The remaining notes are on the crystal's structure and ground state.", "In our tests on crystals of molecules, so narrow a gap in r²SCAN+rVV10 was typically 25 to 40% narrower than HSE06's, which may itself be too narrow."]}, "run_times": {"this_property": ["r²SCAN+rVV10 relaxation in a fixed cell, 11 runs (12 atoms, 120 k-points): from 12 s (1 step) to 55 s (6 steps) on 16 vCPUs, summing to 5.5 min.", "r²SCAN+rVV10 single point with band energies, 3 runs (12 atoms, bands at 49 k-points): from 8 s (36 k-points) to 10 s (30 k-points) on 16 vCPUs (AMD EPYC), summing to 27 s.", "Together these used 95 vCPU-minutes."]}}